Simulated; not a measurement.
{"formula": "BaTiRuP2", "space_group": "I-4m2", "property": "plasma frequency and Fermi velocity", "method": {"name": "r²SCAN", "program": "The DFT code and BoltzTraP2 26.3.1", "known_error": "In our tests on 28 metals, its plasma frequencies missed the measured ones by 13% in the median and were mostly too high, most of all in the magnets Fe and FeSn, at 1.7 and 2.6 times the measured."}, "notes": ["BoltzTraP2 interpolated the bands from 180 irreducible k-points. The sums over the Fermi surface are at 300 K, without spin–orbit coupling. The plasma frequency is Drude's, unscreened. All electrons are taken to have one mean free path λ, which isn't calculated. Correlations that make electrons heavier are left out."], "structure": {"cell": {"a": 3.908, "c": 13.46}, "sites": [["Ba", "2a", 0, 0, 0], ["Ti", "2c", 0, 0.5, 0.25], ["Ru", "2d", 0, 0.5, 0.75], ["P", "4e", 0, 0, 0.3572]], "relaxed_in": "r²SCAN", "starting_structure": "a calculated one from the Alexandria database"}, "values": {"plasma_frequency_eV": 3.62, "rms_fermi_velocity_1e5_m_per_s": 4.55, "resistivity_times_mean_free_path_1e-16_ohm_m2": 17.8, "lowest_plasma_frequency_eV": 1.78, "highest_plasma_frequency_eV": 4.25, "resistivity_times_mean_free_path_along_best_axis_1e-16_ohm_m2": 13.0, "resistivity_times_mean_free_path_along_worst_axis_1e-16_ohm_m2": 66.8}, "ground_state": {"method": "r²SCAN", "program": "dft", "energy_above_hull_meV_per_atom": 71, "magnetic_order": "none"}, "notes_on_the_results": {"notes": ["The plasma frequency is 4.25 eV in the ab plane and 1.78 along c, with a root mean square of 3.62. On their own k-mesh, these sums have 0.50 states per eV and atom at the Fermi level.", "The resistivity times λ is 13.0 × 10⁻¹⁶ Ω m² in the ab plane and 66.8 along c, with a harmonic mean of 17.8."]}, "run_times": {"this_property": ["r²SCAN single point with band energies, 3 runs (5 atoms, 400 k-points): from 13 s (bands at 87 k-points) to 21 s (bands at 320 k-points) on 4 vCPUs (AMD EPYC), summing to 48 s.", "BoltzTraP2, band interpolation and Boltzmann transport, 2 runs (5 atoms, 3 bands): 3 s (87 irreducible k-points) and 4 s (180 irreducible k-points) on 4 vCPUs (AMD EPYC).", "Together these used 3.7 vCPU-minutes."]}}